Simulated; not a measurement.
{"formula": "MoFe2Ni", "space_group": "P4/mmm", "property": "electric field gradients and quadrupole couplings", "method": {"name": "r²SCAN", "program": "our DFT code", "known_error": "In our tests on 74 crystals, none a known magnet or with a U, 83 quadrupole couplings lay typically 10% from the measured ones, but small ones can be far off, and in four salts with nearly degenerate d orbitals Fe's Mössbauer splittings were mostly 1.6 to 3 times too large."}, "notes": ["The gradients are for atoms at rest. Vzz is the tensor's principal value of largest size. A coupling is the size of eQVzz/h, for the isotope's tabulated quadrupole moment Q (Stone, IAEA, INDC(NDS)-0833, 2021).", "The gradient at Ni is less sure than the known error says. In our repeats of gradients over 0.3 × 10²¹ V/m² that passed our other checks, our DFT code's and VASP's sizes differed by over a quarter at 17 of 48 sites of Ni and 12 of 44 of Ir, against 4% of all others.", "The gradients are those of the magnetic state, whose order, uneven filling of the orbitals or slight distortion can give a site a gradient or an asymmetry that the structure's symmetry forbids. Where it makes a site's atoms differ, the largest is given. An NQR line leaves out the hyperfine field of that order, which would split it.", "The remaining notes are on the crystal's structure and ground state.", "r²SCAN puts the magnetic metals Cr, Fe and Co too low in energy beside many of their compounds, so one that has been made can seem unstable, most of all where that element is among its competing phases.", "r²SCAN can give a metal moments that are too large, or that the real one lacks, and can choose the wrong order."], "caution": "Some of these results are doubtful; see the notes after them.", "structure": {"cell": {"a": 3.596, "c": 3.697}, "sites": [["Mo", "1a", 0, 0, 0], ["Fe", "2e", 0, 0.5, 0.5], ["Ni", "1c", 0.5, 0.5, 0]], "relaxed_in": "r²SCAN", "starting_structure": "a calculated one from the Alexandria database"}, "values": {"sites": {"Mo": {"Vzz_1e21_V_per_m2": 0.26, "asymmetry": 0.0, "Vzz_axis": "along c", "isotope": "95Mo", "quadrupole_coupling_size_MHz": 0.14, "highest_NQR_line_MHz": 0.042}, "Fe": {"Vzz_1e21_V_per_m2": -1.03, "asymmetry": 0.77}, "Ni": {"Vzz_1e21_V_per_m2": -1.7, "asymmetry": 0.0, "isotope": "61Ni", "quadrupole_coupling_size_MHz": 6.66, "highest_NQR_line_MHz": 3.33}}}, "ground_state": {"method": "r²SCAN", "program": "our DFT code", "energy_above_hull_meV_per_atom": 257, "magnetic_order": "ferrimagnetic"}, "notes_on_the_results": {"notes": ["By Löwdin's projections, Mo's d orbitals hold 5.42 electrons, and dxy + dx²−y² − (dxz + dyz)/2 − dz² is +0.04, with z along the axis of Vzz. These counts move charge from anions to cations, so they compare only between sites with like neighbours, and to about 0.03 electron. A positive imbalance makes Vzz more positive, but uneven p orbitals, which aren't counted, often outweigh it.", "At Fe and Ni, a coarser mesh of k-points may change the gradient by up to a quarter, or by 0.04 × 10²¹ V/m² where it is small."]}, "run_times": {"this_property": ["Our DFT code, r²SCAN single point with electric field gradients, 2 runs (4 atoms, spin-polarised): 43 s (8,092 k-points) and 78 s (20,328 k-points) on 16 vCPUs (AMD EPYC).", "Our DFT code, r²SCAN single point (4 atoms, 4,356 k-points, spin-polarised): 2.3 min on 4 vCPUs (Intel Xeon).", "Together these used 41 vCPU-minutes."]}}